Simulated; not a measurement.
{"formula": "La2Au5Ge3", "space_group": "Ibam", "property": "orbital make-up of the electronic states", "method": {"name": "r²SCAN, with Löwdin's projections of the states", "program": "our DFT code", "known_error": "In our tests on 61 crystals, our DFT code and VASP agreed within 0.05 eV on a centre and 1 point on a share nine times in ten, but another choice of orbitals often changes a share by 10 to 60% of itself, and typically moves a centre by 0.1 eV, or by 0.3 for an early metal's d and 0.7 for a metal's p."}, "notes": ["Our DFT code projects the states on free atoms' orbitals, made orthogonal by Löwdin's method, and our own script averages over energy, so counts and shares are approximate.", "A shell's centre is the mean energy of the middle 80% of its filled states, over all its element's atoms, and its marks are the means around their 10% and 90% points. Its count includes its share of the bonds, so a formally empty shell has one too.", "Energies are from the Fermi level, and states are counted down to −12 eV, or −17 for La 5d, Ge 4s and Ge 4p. A shell may have gaps between its marks, so its centre is a mean and needn't be a level. Weight in a distant band can pull a mark far out, and the centre too.", "Densities of states are of both spins, and are converged to about 5%, except beside narrow peaks and in dips. Those at the Fermi level are averaged over about 0.1 eV, so beside a steep edge they take in its tail.", "The rest of the states lies in shells that aren't named, such as most elements' outer s, or in no orbital, as between the atoms. Most metals' empty p shells aren't projected on, so their neighbours' counts and shares take in part of that weight.", "The d shell of La is wide enough to take in part of the neighbours' states, so its weight in the filled states and at the Fermi level can be too high.", "The f shell of La is empty in the free atom, so its count is mixed in from other states, and its weight in the filled states and at the Fermi level depends much on the projection.", "These states are calculated without spin–orbit coupling, which would split Au 5d."], "values": {"filled_shells": {"La 5d": {"electrons_per_atom": 2.1, "centre_eV": -2.58, "lower_mark_eV": -7.5, "upper_mark_eV": -0.3}, "La 4f": {"electrons_per_atom": 0.2, "centre_eV": -2.01, "lower_mark_eV": -5.8, "upper_mark_eV": -0.2}, "Au 5d": {"electrons_per_atom": 9.6, "centre_eV": -5.0, "lower_mark_eV": -6.3, "upper_mark_eV": -3.2}, "Ge 4s": {"electrons_per_atom": 1.5, "centre_eV": -8.84, "lower_mark_eV": -10.7, "upper_mark_eV": -2.4}, "Ge 4p": {"electrons_per_atom": 3.1, "centre_eV": -3.41, "lower_mark_eV": -6.6, "upper_mark_eV": -0.6}}, "states_at_the_fermi_level_per_eV_per_atom": 0.4, "mean_states_per_eV_per_atom_in_ranges_from_the_fermi_level": {"−1.5 to 0 eV": 0.5, "−0.3 to 0 eV": 0.47, "0 to 0.3 eV": 0.37, "0 to 1.5 eV": 0.35}, "shares_at_the_fermi_level_percent": {"La 5d": 34, "Ge 4p": 30, "Au 5d": 14, "La 4f": 5, "Ge 4s": 3, "the rest": 14}, "states_at_the_fermi_level_per_eV_per_atom_of_its_element": {"La 5d": 0.68, "La 4f": 0.098, "Au 5d": 0.11, "Ge 4s": 0.035, "Ge 4p": 0.4}}, "structure": {"cell": {"a": 10.377, "b": 12.899, "c": 6.359}, "sites": [["La", "8j", 0.2426, 0.3713, 0], ["Au", "4a", 0, 0, 0.25], ["Au", "8g", 0, 0.2334, 0.25], ["Au", "8j", 0.1242, 0.6195, 0], ["Ge", "4b", 0.5, 0, 0.25], ["Ge", "8j", 0.1373, 0.1202, 0]], "relaxed_in": "r²SCAN", "starting_structure": "a calculated one from the Alexandria database"}, "ground_state": {"method": "r²SCAN", "program": "our DFT code", "energy_above_hull_meV_per_atom": 6, "magnetic_order": "none"}, "notes_on_the_results": {"notes": ["Within 1.5 eV of the Fermi level the density of states, per eV and atom and averaged over about 0.1 eV, is highest (0.62) at −0.75 eV. It stays above half of that from −2.23 to +1.03 eV, which reaches beyond those 1.5 eV. Within 1.5 eV of the Fermi level it is lowest (0.31) at +1.05 eV."]}, "run_times": {"this_property": ["Our DFT code, r²SCAN single point with density of states (20 atoms, 7×7×7 k-mesh, 12×12×12 k-mesh for the density of states): 4.2 min on 16 vCPUs (Intel Xeon)."]}}